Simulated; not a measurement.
{"formula": "Hf6ZnGa2", "space_group": "P-62m", "property": "relaxed structure and formation energy", "method": {"name": "r²SCAN", "program": "dft", "known_error": "On alloys and other crystals with few anions or none in our tests, it missed measured formation enthalpies by 0.05 eV per atom and volumes by 1.5% on average. Its competing phases and elements may have used any of our builds. Put on one zero, their energies agreed within 0.13 meV per atom in nine of ten, but about one magnetic run in fifty ended in another state."}, "notes": ["A learned potential took the relaxation's first steps, and DFT finished it. No distortion of lower symmetry was looked for, except any that an order of spins or orbitals brings, so the crystal may be unstable against one.", "The values with spin–orbit coupling rest on a further run, with no atom moved. All the others leave it out.", "The hull is built from a list of measured and predicted phases of these elements, in the same method. Most of those were relaxed by a learned potential and then loosely by DFT, which in a few left the potential's cell as it was.", "In our tests the cohesive energies of 22 transition metals missed by 0.4 eV per atom on average, and a compound carries its elements' errors in proportion.", "The states at the Fermi level are averaged over about 0.1 eV.", "A label such as Hf1 counts that element's sites, in the structure's order.", "The formation energy is relative to hcp Hf, hcp Zn and α-Ga.", "Our list of phases has no other structure of this formula, so none was compared."], "values": {"formation_energy_eV_per_atom": -0.322, "energy_above_hull_meV_per_atom": 56, "cohesive_energy_eV_per_atom": 5.36, "band_gap_eV": 0.0, "states_at_fermi_level_per_eV_per_atom": 0.77, "unenhanced_sommerfeld_coefficient_mJ_per_K2_per_mol_of_atoms": 1.81, "density_g_per_cm3": 11.96, "volume_Å3_per_atom": 19.67, "magnetic_order": "none", "formation_energy_with_spin_orbit_eV_per_atom": -0.324, "band_gap_with_spin_orbit_eV": 0.0, "states_at_fermi_level_with_spin_orbit_per_eV_per_atom": 0.78, "dimensions_of_bonding": 3, "is_polar": false, "nearest_neighbours_Å": {"Hf–Zn": 2.69, "Hf–Ga": 2.85}, "neighbours": {"Hf1": "4 Ga at 2.92 Å, 1 Zn at 3.05 Å and 8 Hf (2 at 3.11, 4 at 3.20 and 2 at 3.46 Å)", "Hf2": "2 Zn at 2.69 Å, 2 Ga at 2.85 Å and 10 Hf at 3.11 to 3.57 Å", "Zn": "9 Hf (6 at 2.69 and 3 at 3.05 Å)", "Ga": "9 Hf (3 at 2.85 and 6 at 2.92 Å)"}, "shortest_distances_of_other_pairs_Å": {"Zn–Zn": 3.46, "Ga–Ga": 3.46}, "lowest_mixture_of_other_formulas": [{"formula": "Hf2Ga", "space_group": "I4/mcm", "share_of_atoms": 0.667, "formation_energy_eV_per_atom": -0.466, "structure_is_from": "the Materials Project"}, {"formula": "Hf2Zn", "space_group": "I4/mmm", "share_of_atoms": 0.333, "formation_energy_eV_per_atom": -0.202, "structure_is_from": "the Materials Project"}], "energy_above_that_mixture_meV_per_atom": 56}, "structure": {"cell": {"a": 7.692, "c": 3.455}, "sites": [["Hf", "3f", 0.3969, 0, 0], ["Hf", "3g", 0.7323, 0, 0.5], ["Zn", "1a", 0, 0, 0], ["Ga", "2d", "1/3", "2/3", 0.5]], "relaxed_in": "r²SCAN", "before_relaxation": {"source": "a calculated one from the Alexandria database", "space_group": "P-62m", "cell": {"a": 7.698, "c": 3.494}, "sites": [["Hf", "3f", 0.3967, 0, 0], ["Hf", "3g", 0.7309, 0, 0.5], ["Zn", "1a", 0, 0, 0], ["Ga", "2d", "1/3", "2/3", 0.5]]}}, "notes_on_the_results": {"notes": ["No lower state came from starting with parallel or opposed spins."]}, "run_times": {"relaxation_and_ground_state": ["The learned potential PET-MAD, first guess at the structure, which DFT may not use (9 atoms): 14 s on 4 vCPUs (AMD EPYC).", "r²SCAN single point, 10 runs (9 atoms): from 17 s (250 k-points, light settings) to 57 s (250 k-points, spin-polarised, light settings) on 4 vCPUs (Intel Xeon), summing to 5.8 min.", "r²SCAN single point, 2 runs (18 atoms, spin-polarised, light settings): 33 s (5×5×5 k-mesh) and 72 s (180 k-points) on 16 vCPUs (Intel Xeon).", "r²SCAN relaxation (9 atoms, 275 k-points, 5 steps): 61 s on 4 vCPUs (Intel Xeon).", "r²SCAN relaxation (9 atoms, 686 k-points, 4 steps): 13 s on 16 vCPUs (AMD EPYC).", "r²SCAN single point with band energies (9 atoms, 275 k-points, bands at 140 k-points): 20 s on 16 vCPUs (Intel Xeon).", "r²SCAN single point with density of states (9 atoms, 144 k-points, 1,152-point k-mesh for the density of states): 36 s on 4 vCPUs (Intel Xeon).", "r²SCAN+SOC single point with density of states (9 atoms, 144 k-points, 1,152-point k-mesh for the density of states): 38 s on 16 vCPUs (Intel Xeon).", "Together these used 78 vCPU-minutes."]}}